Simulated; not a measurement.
{"formula": "Fr2MnI4", "space_group": "P2_1/m", "property": "altermagnetism and spin splitting", "method": {"name": "r²SCAN+U+rVV10 (U = 1.7 eV on Mn)", "program": "dft", "known_error": "Its classing of a given order agreed with a second analysis for all 137 antiferromagnets in our tests, so it is as sure as the calculated order and structure."}, "notes": ["In the calculated order, spins are opposed in half of the Mn–Mn pairs at 7.07 Å and in half at 7.71 Å. The real crystal's pattern can be another.", "The values leave out spin–orbit coupling.", "The remaining notes are on the crystal's structure and ground state.", "Nearly all the compounds of Fr from which the hull is built are copies of like elements' compounds, so a missing competing phase is likelier than usual.", "In our tests on five chlorides and bromides, the gap in r²SCAN with a U was up to 1.5 eV too narrow.", "With spin–orbit coupling a gap in r²SCAN+U+rVV10 is usually too narrow, so it needn't be nearer the real one than the gap without.", "r²SCAN+U+rVV10 can choose the wrong magnetic order, or give one to a crystal that really has none."], "caution": "The crystal's structure or ground state is in some doubt; see the notes after the results.", "structure": {"cell": {"a": 7.786, "b": 8.241, "c": 11.128, "beta": 110.4}, "sites": [["Fr", "2e", 0.1731, 0.25, 0.3999], ["Fr", "2e", 0.3048, 0.25, 0.9692], ["Mn", "2e", 0.6754, 0.25, 0.7738], ["I", "2e", 0.8443, 0.25, 0.0356], ["I", "2e", 0.9103, 0.25, 0.6443], ["I", "4f", 0.4505, 0.5096, 0.7093]], "relaxed_in": "r²SCAN+U+rVV10 (U = 1.7 eV on Mn)", "starting_structure": "a guess, made by putting other elements into another crystal's structure, with its cell estimated from like compounds, by learned potentials and a fit to DFT's volumes"}, "values": {"is_altermagnet": false, "largest_spin_moment_within_a_sphere_μB": 4.49}, "ground_state": {"method": "r²SCAN+U+rVV10", "program": "dft", "energy_above_hull_meV_per_atom": 10, "magnetic_order": "antiferromagnetic"}, "notes_on_the_results": {"notes": ["It isn't an altermagnet, since a translation takes one spin's atoms to the other's, which makes the two spins' bands the same at every k-point. None of the orders that were searched is one.", "The remaining notes are on the crystal's structure and ground state.", "The spins lie 7.1 Å or more apart and hardly couple, so they would be paramagnetic at all but the lowest temperatures.", "The ground state's band edges weren't searched for again with spin–orbit coupling, so its gap with that may be too wide."]}}